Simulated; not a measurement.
{"what": "The least recoil energy that knocks TiO₂ off a surface, as in sputtering and in the ion step of plasma atomic layer etching", "surface": "bare TiN(100), then modified (added O: 4 in the cell, or 5.6 per nm²)", "kick": "It's given to the group TiO₂, led by its Ti, with ligands that it shared with its neighbours, along the outward normal. All its atoms get the same velocity, whereas a real collision usually hits one. Of a recoil of the Ti alone, only 60% would be the motion of the group as a whole, so its threshold could be quite different.", "series": "Other records change the material, its ending, the modifier, its coverage, the kicked atoms or the angle.", "method": "Born–Oppenheimer molecular dynamics in plane-wave PAW DFT, with r²SCAN in VASP, a cutoff of 400 eV and no dipole correction. It has a shifted 2×2 mesh, Gaussian smearing of 0.2 eV, whose free energy it follows, and the PAW files N, O and Ti_pv.", "search": "The kicked atoms are given one common velocity, and the rest start still, at 0 K. Velocity Verlet moves them on VASP's forces, with no thermostat and a time step that keeps each move under about 0.1 Å. As bonds stretch, the electrons are solved again from spin-polarised starts, and a lower state is taken. A trial near the threshold then goes back to about where that state became the lower. The energy that it still gains is added to the outward motion of the kicked atoms and their ligands. A trial ends once the leading atom has turned back, or has come clear, with whatever it carries, by 2.5 Å more than the covalent radii's sum and at least 4 Å, or by 0.8 Å less once it's over the whole slab and pulled by under 0.2 eV/Å. One that does neither in 1.6 ps or 700 steps, or that nears the slab's next image, counts as not leaving. One that is clear counts as leaving if it has energy to spare. That is its kinetic energy along the normal, less the binding that remains and the numerical drift of the total energy, of which a hot molecule, or one with atoms that weren't kicked, is charged only its rise's share. The binding comes from the slab and the fragment calculated apart, each neutral and as it stands. Kicks are tried until one that takes it off and one that doesn't lie within 6%. That assumes that a stronger kick never does less, which can fail where the atom runs into others or can take them with it. Where that seemed likely, a weaker kick was tried too.", "limits": "This is one site and one direction, and counts only the first flight. What leaves is taken to be neutral, and the electrons stay in their lowest state that was found. Their total spin is free to change, which a real flight may be too quick for, and would then cost more. There are no vibrations, which would spread the threshold, and no spin–orbit coupling, which would lower it for a heavy open-shell atom. It isn't the ion energy at which sputtering begins, since an ion passes on only part of its energy, and that has to be turned outwards.", "check_against_measurements": "Three thresholds in r²SCAN were checked against electron-beam damage. A threshold's largest part is the energy to free an atom, which was checked by 24 elements' cohesive energies, without zero-point or spin–orbit terms. In r²SCAN those are a mean of 0.36 eV (6%) off, and the differences between elements 0.51 eV (25%), of which 94% have the right sign. The three thresholds meet the marks that were set beforehand, and those differences miss theirs, of 20%. Neither check has a surface of this sort, so it's unchecked.", "slab": "Ti₃₂N₃₂O₄, over 71 Å². The slab was cut from the bulk crystal, with 4 atomic layers. The lowest 2 are held at the bulk's places. The modified layer is the lowest, in r²SCAN+rVV10 in our DFT code, of those that learned potentials proposed after 7,720 trial structures. A plasma leaves a layer that is less ordered, and often thicker. Its lattice is r²SCAN+rVV10's, from our DFT code. Its free atoms were relaxed in r²SCAN in VASP, to a largest force of 0.04 eV/Å.", "threshold_in_r²SCAN": {"eV": 16.3, "between_eV": [16.01, 16.89], "found": "where the spare energy vanishes, by interpolation", "the_Ti_leaves_just_above_it_as": "TiO₂", "ratio_to_the_frozen_removal_energy": 1.37}, "the_kicked_atoms": {"about": "In r²SCAN, before the kick. Bonds are judged by distance, up to 1.25 times the covalent radii's sum, but none is counted between a compound's cations, and only one for an H on a non-metal. Bader's charges scatter by about 0.1 e between like atoms.", "kicked_mass_Da": 79.9, "depth_of_the_Ti_under_the_highest_atom_Å": 1.04, "bonds_to_the_rest_Å": {"Ti–N": [1.92, 1.92], "O–Ti": [1.82, 1.82]}, "bonds_within_the_group_Å": {"Ti–O": [1.82, 1.82]}, "Bader_charges_e": {"the_kicked_Ti": 2.03, "the_whole_group": -0.15, "mean_of_the_atoms_that_hold_it": {"N": -1.58, "Ti": 2.03}}}, "frozen_removal_energy": {"about": "The energy to take the kicked atoms far away with every atom frozen, theirs and the slab's, as single points on the r²SCAN structure. The slab and the free atoms are each neutral, and each the lowest that a few starting spins led to. The other methods start from r²SCAN's electronic states, and only rVV10 has long-range dispersion. Nothing relaxes, so it's more than a desorption energy.", "eV": {"r²SCAN": 11.85, "r²SCAN+rVV10": 12.21, "PBEsol": 11.74, "RPBE": 9.87}, "the_methods": "agree that it costs energy", "spread_eV": 2.35, "spread_%_of_r²SCAN's": 19.8, "moments_in_r²SCAN_μB": {"free TiO₂": 0, "the slab that is left": 2.29}, "note": "The slab that is left has 1.8 μB in PBEsol and 1.9 μB in RPBE."}, "trials_in_r²SCAN": [{"kick_eV": 16.01, "outcome": "TiO₂ comes clear, but would fall back", "after_fs": 165, "steps_calculated": 83, "highest_rise_of_the_group's_centre_Å": 3.88, "kinetic_energy_along_the_normal_eV": 0.12, "binding_that_remains_eV": 0.49, "spare_eV": -0.45, "drift_of_the_total_energy_%_of_the_kick": 1.0}, {"kick_eV": 16.89, "outcome": "TiO₂ leaves", "after_fs": 137, "steps_calculated": 71, "highest_rise_of_the_group's_centre_Å": 4.4, "kinetic_energy_along_the_normal_eV": 1.43, "binding_that_remains_eV": 0.23, "spare_eV": 1.09, "drift_of_the_total_energy_%_of_the_kick": 0.9}], "the_slowest_flight_that_left": {"about": "In r²SCAN, after the kick of 16.89 eV. The rise, the kinetic energy and the pull are along the normal, for the centre of mass of the kicked atoms with any ligands that hung on them, less any that have broken away. Their moment is that within the PAW spheres, which hold only part of it.", "columns": ["fs", "rise_Å", "kinetic_energy_eV", "the_cell's_potential_energy_eV", "pull_back_eV_per_Å", "moment_μB"], "rows": [[8.41, 0.52, 14.44, 2.31, 7.44, 0.0], [17.26, 1.01, 10.78, 5.25, 7.08, 0.0], [28.59, 1.54, 7.58, 8.05, 5.06, 0.0], [40.54, 2.01, 5.6, 9.87, 3.54, 0.0], [56.41, 2.55, 4.03, 11.74, 2.44, 0.53], [73.26, 3.04, 2.99, 12.69, 1.83, 0.58], [92.36, 3.51, 2.16, 11.94, 1.79, 0.55], [117.52, 4.03, 1.55, 13.37, 0.49, 0.1]], "hardest_pull_eV_per_Å": 7.74, "at_a_rise_of_Å": 0.61, "as_TiO₂_comes_clear": {"angle_from_the_normal_deg": 1, "kinetic_energy_of_its_sideways_motion_eV": 0.0, "kinetic_energy_of_its_rotation_and_vibration_eV": 0.85, "kinetic_energy_of_the_slab_eV": 1.32, "largest_move_of_an_atom_of_the_slab_Å": 0.31}}, "tests_of_the_method": {"The frozen removal energy in r²SCAN on a shifted 4×4 mesh": {"eV": 11.95, "difference_eV": 0.1, "difference_%": 0.8}, "The frozen removal energy in r²SCAN with harder or semicore PAW files at 600 eV": {"eV": 11.99, "difference_eV": 0.14, "difference_%": 1.2}}, "structure": {"about": "In Å, with atoms counted from 0.", "cell": [[8.449, 0.0, 0.0], [0.0, 8.449, 0.0], [0.0, 0.0, 22.4]], "symbols": ["Ti", "Ti", "Ti", "Ti", "Ti", "Ti", "Ti", "Ti", "N", "N", "N", "N", "N", "N", "N", "N", "Ti", "Ti", "Ti", "Ti", "Ti", "Ti", "Ti", "Ti", "N", "N", "N", "N", "N", "N", "N", "N", "Ti", "Ti", "N", "N", "Ti", "Ti", "N", "N", "O", "Ti", "Ti", "N", "N", "Ti", "Ti", "N", "N", "Ti", "Ti", "N", "N", "Ti", "Ti", "N", "N", "Ti", "Ti", "N", "N", "Ti", "Ti", "N", "N", "O", "O", "O"], "positions": [[2.112, 4.224, 2.0], [4.224, 6.336, 2.0], [2.112, 0.0, 2.0], [4.224, 2.112, 2.0], [6.336, 4.224, 2.0], [0.0, 6.336, 2.0], [6.336, 0.0, 2.0], [0.0, 2.112, 2.0], [4.224, 4.224, 2.0], [6.336, 6.336, 2.0], [4.224, 0.0, 2.0], [6.336, 2.112, 2.0], [0.0, 4.224, 2.0], [2.112, 6.336, 2.0], [0.0, 0.0, 2.0], [2.112, 2.112, 2.0], [4.224, 4.224, 4.112], [6.336, 6.336, 4.112], [4.224, 0.0, 4.112], [6.336, 2.112, 4.112], [0.0, 4.224, 4.112], [2.112, 6.336, 4.112], [0.0, 0.0, 4.112], [2.112, 2.112, 4.112], [6.336, 4.224, 4.112], [0.0, 6.336, 4.112], [6.336, 0.0, 4.112], [0.0, 2.112, 4.112], [2.112, 4.224, 4.112], [4.224, 6.336, 4.112], [2.112, 0.0, 4.112], [4.224, 2.112, 4.112], [6.271, 4.289, 6.277], [6.403, -0.065, 6.277], [0.0, 4.225, 6.264], [0.001, 0.0, 6.202], [0.0, 4.224, 8.22], [-1.055, -1.056, 9.411], [2.031, 4.306, 8.365], [2.194, -0.081, 8.365], [0.0, 0.0, 10.454], [8.384, 6.403, 6.277], [8.514, 2.047, 6.277], [2.112, 6.337, 6.264], [2.113, 2.112, 6.201], [2.112, 6.337, 8.221], [1.056, 1.055, 9.411], [4.143, 6.418, 8.365], [4.306, 2.03, 8.365], [10.496, 0.065, 6.277], [10.627, -4.289, 6.277], [4.225, 0.0, 6.264], [4.225, -4.224, 6.202], [4.224, 0.0, 8.22], [3.169, -5.28, 9.411], [6.255, 0.081, 8.365], [6.418, -4.306, 8.365], [4.16, 2.178, 6.277], [4.289, -2.178, 6.277], [-2.112, 2.112, 6.264], [-2.112, -2.112, 6.201], [-2.112, 2.112, 8.221], [-3.169, -3.169, 9.411], [-0.081, 2.194, 8.365], [0.082, -2.194, 8.365], [2.112, -6.336, 10.453], [-2.112, -2.112, 10.453], [-4.225, -4.224, 10.454]], "held_atoms": [0, 1, 2, 3, 4, 5, 6, 7, 8, 9, 10, 11, 12, 13, 14, 15, 16, 17, 18, 19, 20, 21, 22, 23, 24, 25, 26, 27, 28, 29, 30, 31], "kicked_atoms": [37, 66, 40], "direction_of_the_kick": [0, 0, 1], "moves_of_over_0.2_Å_by_the_end_of_the_trial_at_16.89_eV": {"Ti 37": [-0.04, -0.04, 5.38], "N 38": [0.05, -0.06, 0.2], "O 40": [-0.21, -0.21, 2.99], "N 48": [-0.06, 0.06, 0.19], "Ti 54": [0.0, 0.0, 0.31], "N 55": [-0.06, 0.06, 0.22], "N 64": [0.06, -0.06, 0.22], "O 65": [-0.11, -0.11, 0.14], "O 66": [0.24, 0.24, 2.89], "O 67": [0.1, 0.1, 0.15]}}, "run_times": ["r²SCAN relaxation in VASP (68 atoms): 1,247 s on 32 vCPUs (AMD EPYC).", "single point in VASP (r²SCAN), 8 runs (65 to 68 atoms): 167 to 2,362 s each on 32 vCPUs (AMD EPYC, Intel Xeon).", "single points of a free atom or molecule in VASP, in several spin states (r²SCAN), 4 runs (3 atoms): 134 to 459 s each on 16 vCPUs (AMD EPYC, Intel Xeon).", "a leg of a r²SCAN trajectory in VASP, 10 runs (68 atoms): 850 to 6,841 s each on 32 vCPUs (AMD EPYC, Intel Xeon).", "single points in VASP (r²SCAN, r²SCAN+rVV10, PBEsol, RPBE), 2 runs (65 to 68 atoms): 310 to 542 s each on 32 vCPUs (AMD EPYC, Intel Xeon).", "single points of a free atom or molecule in VASP, in several spin states (r²SCAN, r²SCAN+rVV10, PBEsol, RPBE) (3 atoms): 116 s on 16 vCPUs (AMD EPYC).", "r²SCAN single point in VASP, with Bader's charges by critic2 (68 atoms): 293 s on 32 vCPUs (AMD EPYC)."]}